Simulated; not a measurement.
{"formula": "NaSn", "space_group": "I4_1/acd", "property": "elastic stiffness", "method": {"name": "r²SCAN, from the stresses under strains of about 1% with the atoms relaxed, at 0 K", "program": "dft", "known_error": "In our tests of r²SCAN on semiconductors and insulators without moments, the bulk modulus was typically 6% from the measured one (167 crystals), and the shear modulus 4%, mostly too high (57)."}, "notes": ["The constants are the independent ones, in Voigt's notation, with x along a and y in the plane of a and b.", "The first three moduli are a polycrystal's, as Hill's means of Reuss's and Voigt's bounds, and they give the sound speeds and the Debye temperature. The hydrostatic bulk modulus is a single crystal's, in the limit of zero pressure. The minimum conductivity is Cahill's estimate of what vibrations alone would carry in the same solid fully disordered, at high temperature, and isn't the crystal's.", "An elastically stable crystal can still have unstable vibrations.", "The values leave out spin–orbit coupling.", "The remaining notes are on the crystal's structure and ground state.", "A real form can lie above another if it is made at high pressure or temperature. DFT can also misrank two forms, as r²SCAN puts rutile above anatase, and hcp Co above bcc."], "caution": "The crystal's structure or ground state is in some doubt; see the notes after the results.", "structure": {"origin_choice": 2, "cell": {"a": 10.44, "c": 17.43}, "sites": [["Na", "16e", 0.1252, 0, 0.25], ["Na", "16f", 0.128, 0.378, 0.125], ["Sn", "32g", 0.07, 0.1253, 0.4357]], "relaxed_in": "r²SCAN", "starting_structure": "a measured one from the Crystallography Open Database"}, "values": {"bulk_modulus_GPa": 19.3, "shear_modulus_GPa": 12.0, "young_modulus_GPa": 29.7, "poisson_ratio": 0.24, "elastically_stable": true, "elastic_constants_GPa": {"C11": 32.9, "C12": 10.4, "C13": 13.5, "C33": 33.4, "C44": 14.1, "C66": 11.7}, "density_g_per_cm3": 3.96, "hydrostatic_bulk_modulus_GPa": 19.3, "bulk_modulus_bounds_GPa": [19.3, 19.3], "shear_modulus_bounds_GPa": [11.8, 12.1], "universal_anisotropy_index": 0.12, "bulk_over_shear_modulus": 1.61, "young_moduli_along_x_y_z_GPa": [26.6, 26.6, 25.0], "linear_compressibilities_along_x_y_z_per_TPa": [18.4, 18.4, 15.1], "longitudinal_sound_speed_km_per_s": 2.98, "transverse_sound_speed_km_per_s": 1.74, "mean_sound_speed_km_per_s": 1.93, "debye_temperature_K": 185, "minimum_lattice_thermal_conductivity_W_per_m_K": 0.37}, "ground_state": {"method": "r²SCAN", "program": "dft", "energy_above_hull_meV_per_atom": 8, "magnetic_order": "none"}, "notes_on_the_results": {"notes": ["The remaining notes are on the crystal's structure and ground state.", "The crystal lies 8 meV per atom above another structure of this formula, one from our own calculations in space group I4_1/a.", "At its size, the gap in r²SCAN is typically 20 to 40% too narrow, by our tests, and can be under half the real one."]}, "run_times": {"this_property": ["r²SCAN relaxation in a fixed cell for the elastic constants, 5 runs (32 atoms, 75 k-points): from 29 s (3 steps) to 1.8 min (4 steps) on 16 vCPUs (AMD EPYC), summing to 5.6 min.", "r²SCAN single point for the elastic constants (32 atoms, 75 k-points): 18 s on 16 vCPUs (AMD EPYC).", "Together these used 94 vCPU-minutes."]}}